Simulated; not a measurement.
{"formula": "Ba2CrTiO6", "space_group": "I4/mmm", "property": "effective masses", "method": {"name": "r²SCAN+U without spin–orbit coupling or phonons, as the bare bands' conductivity masses, averaged over each edge's carriers at 300 K", "program": "The DFT code and BoltzTraP2 26.3.1", "known_error": "Our tests don't cover masses that fail their checks, or that are from a gap under 0.1 eV."}, "notes": ["Values are capped at 50 mₑ. A heavier mass is only rough, and the interpolation's noise can make it far too light.", "These masses can depend strongly on the U, and with the same U two codes differed by a quarter in one of our tests. Real carriers in such a crystal may hop as small polarons, which are left out.", "The remaining notes are on the crystal's structure and ground state.", "r²SCAN+U can choose the wrong magnetic order, or give one to a crystal that really has none.", "With a U, an order of the d orbitals can distort a crystal far more than it really does."], "caution": "Some of these results are doubtful; see the notes after them.", "values": {"electron_mass_mₑ": null, "hole_mass_mₑ": null}, "structure": {"cell": {"a": 5.572, "c": 8.002}, "sites": [["Ba", "4d", 0, 0.5, 0.25], ["Cr", "2a", 0, 0, 0], ["Ti", "2b", 0, 0, 0.5], ["O", "4e", 0, 0, 0.2544], ["O", "8h", 0.2444, 0.2444, 0]], "relaxed_in": "r²SCAN+U (U = 1 eV on Cr and 1.4 eV on Ti)", "starting_structure": "a calculated one from the Alexandria database"}, "ground_state": {"method": "r²SCAN+U", "program": "dft", "energy_above_hull_meV_per_atom": 63, "magnetic_order": "antiferromagnetic"}, "notes_on_the_results": {"notes": ["Carrier masses, by BoltzTraP2 on the DFT code's bands in r²SCAN+U without spin–orbit coupling, whose gap is 0.06 eV. They are averaged over the carriers in all of a band edge's valleys at 300 K, with one relaxation time. The figures in these notes are only a guide, and aren't given as values.", "Electrons: 0.42 mₑ in the ab plane and 96 along c, with a harmonic mean of 0.63. Their density-of-states mass, with all bands and valleys, is 1.36 mₑ. At the edge's own wavevector, the next band of its spin lies 1.45 eV higher. Among the states within 0.1 eV of the edge, that vertical distance falls to about 1.41 eV.", "Holes: 3.31 mₑ in the ab plane and 1.58 along c, with a harmonic mean of 2.43. Their density-of-states mass, with all bands and valleys, is 3.59 mₑ. Two bands of one spin meet at the edge, to within 5 meV.", "The magnetic cell is twice as large as the crystal's primitive cell. That folds the bands, so the next band can be the same one, brought from another wavevector.", "With a gap under 0.1 eV the masses are unsure, since a slight error in the levels could close it, or change a light mass greatly.", "The remaining notes are on the crystal's structure and ground state.", "The crystal's structure is within 0.1 Å of space group Fm-3m.", "The crystal's relaxation began in space group Fm-3m with 10 atoms in the primitive cell, and didn't keep that symmetry.", "Against the structure on which the magnetic orders were first compared, the lowest one's relaxation strains the crystal by up to 1.1% and shifts atoms by up to 0.05 Å.", "In our tests on oxides of tetravalent or pentavalent Cr, so narrow a gap in r²SCAN with a U was typically a quarter of HSE06's. So it may be several times too narrow, though the only one that we could set against measurement was too wide."]}, "run_times": {"this_property": ["r²SCAN+U single point with band energies, 6 runs (20 atoms, 392 k-points, spin-polarised): from 23 s (bands at 67 k-points) to 90 s (bands at 260 k-points) on 16 vCPUs, summing to 5.3 min.", "BoltzTraP2, band interpolation and Boltzmann transport (20 atoms, 18 bands, 741 irreducible k-points): 33 s on 4 vCPUs (AMD EPYC).", "Together these used 88 vCPU-minutes."]}}